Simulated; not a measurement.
{"formula": "Fe4CoGa", "space_group": "P4/mmm", "property": "Bader charges", "method": {"name": "r²SCAN, with Bader's analysis of the density", "program": "our DFT code", "known_error": "In our tests on over 100 crystals, our DFT code's and VASP's mean charges of an element differed by 0.01 e in the median, and by about 0.3 e at most, in perchlorates, where our DFT code's match a calculation with all the electrons."}, "notes": ["Sites are numbered by element in the order of the structure's list, and are given only where an element's atoms differ by 0.05 e or more.", "A Bader charge is not an oxidation state: in a salt it's usually smaller, and in an alloy it also counts how the atoms share the space.", "Our own script averages the atoms' charges, and gives any maximum of the density on a bond between two like atoms of a non-metal or metalloid to those atoms.", "Electrons between the atoms, as in an electride, count as an atom's unless the density has a maximum there.", "The remaining notes are on the crystal's structure and ground state.", "r²SCAN puts the magnetic metals Cr, Fe and Co too low in energy beside many of their compounds, so one that has been made can seem unstable, most of all where that element is among its competing phases.", "r²SCAN can give a metal moments that are too large, or that the real one lacks, and can choose the wrong order."], "structure": {"cell": {"a": 2.957, "c": 8.177}, "sites": [["Fe", "2g", 0, 0, 0.3301], ["Fe", "2h", 0.5, 0.5, 0.1653], ["Co", "1a", 0, 0, 0], ["Ga", "1d", 0.5, 0.5, 0.5]], "relaxed_in": "r²SCAN", "starting_structure": "a calculated one from the Alexandria database"}, "values": {"mean_charges_e": {"Fe": 0.07, "Co": -0.22, "Ga": -0.05}, "charges_of_unlike_sites_e": {"Fe1": -0.01, "Fe2": 0.15}, "mean_basin_volumes_Å3": {"Fe": 11.6, "Co": 12.2, "Ga": 12.8}}, "ground_state": {"method": "r²SCAN", "program": "our DFT code", "energy_above_hull_meV_per_atom": 80, "magnetic_order": "ferromagnetic"}, "run_times": {"this_property": ["Our DFT code, r²SCAN single point with Bader charges (6 atoms, 1,152 k-points, spin-polarised): 59 s on 4 vCPUs (AMD EPYC)."]}}